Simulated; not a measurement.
{"series": "A metal's adatom takes a ligand from the terrace and desorbs (the metal and its face: W on W(110); the element that it takes: Br; the atoms of that element that it already has: 1; its other ligands, which are O atoms: 0)", "what_changes": "the atoms of that element on the cell's terrace", "about": "These values are gathered from the members' own records, and the series may have further members that aren't given here. A pair of members is compared in the methods that have both. The methods disagree on it if two put it in opposite orders, each by more than any stated margin, and it's otherwise too close to tell if one is within that margin. Signs are counted likewise. A percentage is null where the mean size is within the margin. Agreement between methods doesn't show that they're right.", "quantities": [{"quantity": "the barrier to the ligand's uptake, from the lowest earlier minimum, in eV", "methods_and_checks": ["Plane-wave PAW DFT on slabs in the DFT code, with no zero-point terms. A learned potential proposed the structures, r²SCAN+rVV10 converged them, and any other method is a single point on those. This sort of step hasn't been checked against measurements. In a related check of 14 measured bonds of H, O, Cl and I atoms to metals, r²SCAN+rVV10 overbound by a mean 12% (28% in the four with a halogen), where RPBE erred by 5%. RPBE has no dispersion term, so can put a state that dispersion binds, as it does a large adsorbed molecule, far too high. The methods' agreement is therefore also counted without it. Each member's path starts from just one arrangement. So a difference of several tenths of an eV, or as much as a barrier itself, may only reflect the side from which the ligand comes, or a missed path."], "members": [{"member": "1", "note": "Its own record lists a doubt. It counts from a form of the surface 0.26 eV below the prepared one. The barrier counts from before a move of 3.0 Å to the path's start, whose own saddle wasn't located. ", "r²SCAN+rVV10": 0.61, "rev-vdW-DF2": 0.51, "RPBE": 0.77}, {"member": "4", "note": "Its own record lists a doubt.", "r²SCAN+rVV10": 0.5, "rev-vdW-DF2": 0.35, "RPBE": 0.58}], "agreement": {"margin": 0.03, "all methods but RPBE": {"on_each_member's_sign": {"agree": 2, "disagree": 0}, "on_each_pair's_order": {"agree": 1, "disagree": 0}}, "all methods": {"on_each_member's_sign": {"agree": 2, "disagree": 0}, "on_each_pair's_order": {"agree": 1, "disagree": 0}}, "rev-vdW-DF2 against r²SCAN+rVV10": {"on_each_member's_sign": {"agree": 2, "disagree": 0}, "on_each_pair's_order": {"agree": 1, "disagree": 0}, "mean_difference": -0.125, "mean_absolute_difference_as_percent_of_the_mean_size": 22.5, "mean_absolute_difference_in_changes_between_members_as_percent_of_their_mean_size": 45.5}, "RPBE against r²SCAN+rVV10": {"on_each_member's_sign": {"agree": 2, "disagree": 0}, "on_each_pair's_order": {"agree": 1, "disagree": 0}, "mean_difference": 0.12, "mean_absolute_difference_as_percent_of_the_mean_size": 21.6, "mean_absolute_difference_in_changes_between_members_as_percent_of_their_mean_size": 72.7}}}, {"quantity": "the reaction energy of the ligand's uptake, to the lowest adsorbed product found, in eV", "methods_and_checks": ["Plane-wave PAW DFT on slabs in the DFT code, with no zero-point terms. A learned potential proposed the structures, r²SCAN+rVV10 converged them, and any other method is a single point on those. This sort of step hasn't been checked against measurements. In a related check of 14 measured bonds of H, O, Cl and I atoms to metals, r²SCAN+rVV10 overbound by a mean 12% (28% in the four with a halogen), where RPBE erred by 5%. RPBE has no dispersion term, so can put a state that dispersion binds, as it does a large adsorbed molecule, far too high. The methods' agreement is therefore also counted without it."], "members": [{"member": "1", "note": "Its own record lists a doubt. It counts from a form of the surface 0.26 eV below the prepared one.", "r²SCAN+rVV10": 0.17, "rev-vdW-DF2": 0.04, "RPBE": 0.21}, {"member": "4", "note": "Its own record lists a doubt.", "r²SCAN+rVV10": -0.07, "rev-vdW-DF2": -0.16, "RPBE": -0.01}], "agreement": {"margin": 0.03, "all methods but RPBE": {"on_each_member's_sign": {"agree": 2, "disagree": 0}, "on_each_pair's_order": {"agree": 1, "disagree": 0}}, "all methods": {"on_each_member's_sign": {"agree": 1, "disagree": 0, "too_close_to_tell": 1}, "on_each_pair's_order": {"agree": 1, "disagree": 0}}, "rev-vdW-DF2 against r²SCAN+rVV10": {"on_each_member's_sign": {"agree": 2, "disagree": 0}, "on_each_pair's_order": {"agree": 1, "disagree": 0}, "mean_difference": -0.11, "mean_absolute_difference_as_percent_of_the_mean_size": 91.7, "mean_absolute_difference_in_changes_between_members_as_percent_of_their_mean_size": 16.7}, "RPBE against r²SCAN+rVV10": {"on_each_member's_sign": {"agree": 1, "disagree": 0, "too_close_to_tell": 1}, "on_each_pair's_order": {"agree": 1, "disagree": 0}, "mean_difference": 0.05, "mean_absolute_difference_as_percent_of_the_mean_size": 41.7, "mean_absolute_difference_in_changes_between_members_as_percent_of_their_mean_size": 8.3}}}, {"quantity": "the desorption energy of the lowest adsorbed product found, in eV", "methods_and_checks": ["Plane-wave PAW DFT on slabs in the DFT code, with no zero-point terms. A learned potential proposed the structures, r²SCAN+rVV10 converged them, and any other method is a single point on those. This sort of step hasn't been checked against measurements. In a related check of 14 measured bonds of H, O, Cl and I atoms to metals, r²SCAN+rVV10 overbound by a mean 12% (28% in the four with a halogen), where RPBE erred by 5%. RPBE has no dispersion term, so can put a state that dispersion binds, as it does a large adsorbed molecule, far too high. The methods' agreement is therefore also counted without it."], "members": [{"member": "1", "note": "Its own record lists a doubt.", "r²SCAN+rVV10": 7.08, "rev-vdW-DF2": 7.19, "RPBE": 5.66}, {"member": "4", "note": "Its own record lists a doubt.", "r²SCAN+rVV10": 7.11, "rev-vdW-DF2": 7.25, "RPBE": 5.57}], "agreement": {"margin": 0.03, "all methods but RPBE": {"on_each_member's_sign": {"agree": 2, "disagree": 0}, "on_each_pair's_order": {"agree": 0, "disagree": 0, "too_close_to_tell": 1}}, "all methods": {"on_each_member's_sign": {"agree": 2, "disagree": 0}, "on_each_pair's_order": {"agree": 0, "disagree": 1}}, "rev-vdW-DF2 against r²SCAN+rVV10": {"on_each_member's_sign": {"agree": 2, "disagree": 0}, "on_each_pair's_order": {"agree": 0, "disagree": 0, "too_close_to_tell": 1}, "mean_difference": 0.125, "mean_absolute_difference_as_percent_of_the_mean_size": 1.8, "mean_absolute_difference_in_changes_between_members_as_percent_of_their_mean_size": 100.0}, "RPBE against r²SCAN+rVV10": {"on_each_member's_sign": {"agree": 2, "disagree": 0}, "on_each_pair's_order": {"agree": 0, "disagree": 0, "too_close_to_tell": 1}, "mean_difference": -1.48, "mean_absolute_difference_as_percent_of_the_mean_size": 20.9, "mean_absolute_difference_in_changes_between_members_as_percent_of_their_mean_size": 400.0}}}, {"quantity": "the reaction energy, to the product in the gas, in eV", "methods_and_checks": ["Plane-wave PAW DFT on slabs in the DFT code, with no zero-point terms. A learned potential proposed the structures, r²SCAN+rVV10 converged them, and any other method is a single point on those. This sort of step hasn't been checked against measurements. In a related check of 14 measured bonds of H, O, Cl and I atoms to metals, r²SCAN+rVV10 overbound by a mean 12% (28% in the four with a halogen), where RPBE erred by 5%. RPBE has no dispersion term, so can put a state that dispersion binds, as it does a large adsorbed molecule, far too high. The methods' agreement is therefore also counted without it."], "members": [{"member": "1", "note": "Its own record lists a doubt. It counts from a form of the surface 0.26 eV below the prepared one.", "r²SCAN+rVV10": 7.25, "rev-vdW-DF2": 7.24, "RPBE": 5.87}, {"member": "4", "note": "Its own record lists a doubt.", "r²SCAN+rVV10": 7.04, "rev-vdW-DF2": 7.09, "RPBE": 5.56}], "agreement": {"margin": 0.03, "all methods but RPBE": {"on_each_member's_sign": {"agree": 2, "disagree": 0}, "on_each_pair's_order": {"agree": 1, "disagree": 0}}, "all methods": {"on_each_member's_sign": {"agree": 2, "disagree": 0}, "on_each_pair's_order": {"agree": 1, "disagree": 0}}, "rev-vdW-DF2 against r²SCAN+rVV10": {"on_each_member's_sign": {"agree": 2, "disagree": 0}, "on_each_pair's_order": {"agree": 1, "disagree": 0}, "mean_difference": 0.02, "mean_absolute_difference_as_percent_of_the_mean_size": 0.4, "mean_absolute_difference_in_changes_between_members_as_percent_of_their_mean_size": 28.6}, "RPBE against r²SCAN+rVV10": {"on_each_member's_sign": {"agree": 2, "disagree": 0}, "on_each_pair's_order": {"agree": 1, "disagree": 0}, "mean_difference": -1.43, "mean_absolute_difference_as_percent_of_the_mean_size": 20.0, "mean_absolute_difference_in_changes_between_members_as_percent_of_their_mean_size": 47.6}}}]}